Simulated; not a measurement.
{"formula": "Mn2Co", "space_group": "C2/m", "property": "orbital make-up of the electronic states", "method": {"name": "r²SCAN, with Löwdin's projections of the states", "program": "our DFT code", "known_error": "In our tests on 61 crystals, our DFT code and VASP agreed within 0.05 eV on a centre and 1 point on a share nine times in ten, but another choice of orbitals often changes a share by 10 to 60% of itself, and typically moves a centre by 0.1 eV, or by 0.3 for an early metal's d and 0.7 for a metal's p."}, "notes": ["Our DFT code projects the states on free atoms' orbitals, made orthogonal by Löwdin's method, and our own script averages over energy, so counts and shares are approximate.", "A shell's centre is the mean energy of the middle 80% of its filled states, over all its element's atoms, and its marks are the means around their 10% and 90% points. Its count includes its share of the bonds, so a formally empty shell has one too.", "Energies are from the Fermi level, and states are counted down to −12 eV. A shell may have gaps between its marks, so its centre is a mean and needn't be a level. Weight in a distant band can pull a mark far out, and the centre too.", "Densities of states are of both spins, and are converged to about 5%, except beside narrow peaks and in dips. Those at the Fermi level are averaged over about 0.1 eV, so beside a steep edge they take in its tail.", "The rest of the states lies in shells that aren't named, such as most elements' outer s, or in no orbital, as between the atoms. Most metals' empty p shells aren't projected on, so their neighbours' counts and shares take in part of that weight.", "The remaining notes are on the crystal's structure and ground state.", "r²SCAN puts the magnetic metals Cr, Fe and Co too low in energy beside many of their compounds, so one that has been made can seem unstable, most of all where that element is among its competing phases.", "r²SCAN can give a metal moments that are too large, or that the real one lacks, and can choose the wrong order.", "r²SCAN's large moments on Mn made several metals' volumes over 5% too large in our tests."], "caution": "The crystal's structure or ground state is in some doubt; see the notes after the results.", "structure": {"cell": {"a": 8.605, "b": 4.186, "c": 5.088, "beta": 124.72}, "sites": [["Mn", "4i", 0.0032, 0, 0.2533], ["Mn", "4i", 0.3322, 0, 0.2583], ["Co", "4i", 0.3352, 0, 0.753]], "relaxed_in": "r²SCAN", "starting_structure": "a calculated one from the Alexandria database"}, "values": {"filled_shells": {"Mn 3d": {"electrons_per_atom": 5.7, "centre_eV": -3.03, "lower_mark_eV": -4.6, "upper_mark_eV": -1.1}, "Co 3d": {"electrons_per_atom": 7.8, "centre_eV": -2.26, "lower_mark_eV": -4.3, "upper_mark_eV": -0.9}}, "states_at_the_fermi_level_per_eV_per_atom": 0.59, "mean_states_per_eV_per_atom_in_ranges_from_the_fermi_level": {"−1.5 to 0 eV": 1.0, "−0.3 to 0 eV": 0.55, "0 to 0.3 eV": 0.53, "0 to 1.5 eV": 0.77}, "shares_at_the_fermi_level_percent": {"Mn 3d": 54, "Co 3d": 20, "the rest": 26}, "states_at_the_fermi_level_per_eV_per_atom_of_its_element": {"Mn 3d": 0.48, "Co 3d": 0.36}}, "ground_state": {"method": "r²SCAN", "program": "our DFT code", "energy_above_hull_meV_per_atom": 116, "magnetic_order": "antiferromagnetic"}, "notes_on_the_results": {"notes": ["Within 1.5 eV of the Fermi level the density of states, per eV and atom and averaged over about 0.1 eV, is highest (1.75) at the lower end of that range. Within 1.5 eV of the Fermi level it is lowest (0.49) at +0.15 eV.", "The remaining notes are on the crystal's structure and ground state.", "The crystal's relaxation began in space group C2/c with 6 atoms in the primitive cell, and didn't keep that symmetry.", "The crystal lies 116 meV per atom above another structure of this formula, one from our own calculations in space group I4/mmm."]}, "run_times": {"this_property": ["Our DFT code, r²SCAN single point with density of states (12 atoms, 315 k-points, 2,080-point k-mesh for the density of states, spin-polarised): 66 s on 16 vCPUs (AMD EPYC)."]}}